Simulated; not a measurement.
{"film": "amorphous In–Zn oxide (In:Zn = 2:1)", "defect": "two added H, from a split H₂", "method": "Plane-wave PAW DFT in VASP 6.6.1, with the potentials In_d, Ga_d_GW, Zn, O and H, at 450 eV, in a periodic amorphous cell of about 72 metal atoms, made self-consistent at the one k-point (¼, ¼, ¼). Each run begins with a rough one in PBEsol, which in a charged cell gives a BRMIX warning, as it starts from neutral atoms. Every run is a single point at a structure that r²SCAN relaxed in our DFT code, in a cell that a learned potential had quenched. A defect's structure is a minimum from a search about one site. It needn't be the lowest there, nor its charge the stable one. The cell has one defect for about 100 O, and a uniform background cancels any charge. Its O are matched to the perfect film's by the least movement, which also names any vacant site, and a distance from the defect is from the nearest of that site and its H. r²SCAN and LAK are meta-GGAs, and HSE06 is a screened hybrid. A quadrupole coupling, as NMR sees it, is C_Q = eQV_zz/h, where V_zz is the largest principal value in size of the electric field gradient at the nucleus, with the atoms at rest and no spin. η is that tensor's asymmetry, from 0 to 1, and near 1 the sign of C_Q means little. Q is 2.85783 for ²H, −25.58 for ¹⁷O, 772 for ¹¹⁵In, 107 for ⁷¹Ga and 122 for ⁶⁷Zn, in mb (Pyykkö, Mol. Phys. 116, 1328, 2018), the last good to 8%. The cores are frozen, so their polarisation is left out. The atoms described are any H, any hydroxyl's O, the nearest metal to any H on metal and, where electrons are trapped, the nearby metal or pair of metals whose spheres gain most s electrons in r²SCAN. Beside an H, those must also match the metals that hold the electrons in our DFT code. If that leaves no O or no metal, the most changed one is added, which is that within 4 Å whose 1s level the defect moves most, up or down. In, Ga and Zn count as bonded to O within 2.65, 2.35 and 2.5 Å, and to H within 2.45, 2.2 and 2.25, and H to O within 1.3. Sites with no such form, which can be most of them, give no value. Two sites that lead to one form count once, and a quantity is over those that have it in all its methods.", "film's_making": "The film is modelled by 8 cubic, periodic and stoichiometric cells of 168 atoms, with no surface and no hydrogen of their own. A learned potential cooled each from a melt, at 30 K/ps from 1,900 to 700 K, at no pressure. Most compositions were cooled more slowly, but those like this one then tend to crystallise. r²SCAN relaxed the cells to zero pressure, though a cube keeps a shear stress of about 1 GPa, and aged them: it put a vacancy (neutral, and +2) or a proton at each O, or a hydride beside each metal atom, relaxed, undid that and relaxed again, and kept any form that was over 0.04 eV lower with no O–O or metal–metal bond. A wider search can still find lower ones. A sputtered or ALD film isn't made so, and its structure may differ.", "known_errors": "Against PySCF's r²SCAN with all electrons in 11 small molecules, the gradients at In, Ga and Zn were on average 10 to 12% too small with the usual potentials, and 2 to 4% with semicore ones, which free the next s and p shells. With either they were about 4% too small at O, and 3% too large at H. In four cells of amorphous InGaZnO₄, semicore potentials raised In's by 10%, Ga's by 9% and Zn's by 4%. No value here is corrected for that. In five defects' cells with the usual potentials, a cutoff of 600 eV or four k-points moved an element's in r²SCAN by under 1% on average. No larger cell was tried, and no second code has repeated a film.", "lab_check": "Against seven measured couplings of Zn, Ga and O in crystalline oxides and hydroxides, r²SCAN's median miss was 20%, which misses our bar of 15%, LAK's 20% and HSE06's 18%. r²SCAN's were 20 to 26% too small at three Ga, 43% at the one Zn, and up to 17% too large at three O. With semicore potentials, which we tried afterwards, its median miss was 18%. We found none at In or H, or in a film.", "summary_of": "Quadrupole couplings", "density_g/cm³": 6.48, "cells": 4, "the size of ²H's C_Q at a hydroxyl's H at charge 0, in MHz": {"values": 4, "mean": {"r²SCAN": 0.215, "LAK": 0.212, "HSE06": 0.216}, "standard_deviation": {"r²SCAN": 0.041, "LAK": 0.043, "HSE06": 0.041}, "least": {"r²SCAN": 0.173, "LAK": 0.167, "HSE06": 0.173}, "most": {"r²SCAN": 0.27, "LAK": 0.27, "HSE06": 0.272}}, "the size of ²H's C_Q at an H on metal at charge 0, in MHz": {"values": 4, "mean": {"r²SCAN": 0.041, "LAK": 0.042, "HSE06": 0.043}, "standard_deviation": {"r²SCAN": 0.012, "LAK": 0.013, "HSE06": 0.013}, "least": {"r²SCAN": 0.031, "LAK": 0.032, "HSE06": 0.033}, "most": {"r²SCAN": 0.058, "LAK": 0.06, "HSE06": 0.06}}, "the size of ¹⁷O's C_Q at a hydroxyl's O at charge 0, in MHz": {"values": 4, "mean": {"r²SCAN": 4.22, "LAK": 4.42, "HSE06": 4.22}, "standard_deviation": {"r²SCAN": 1.19, "LAK": 1.14, "HSE06": 1.23}, "least": {"r²SCAN": 2.58, "LAK": 2.83, "HSE06": 2.55}, "most": {"r²SCAN": 5.22, "LAK": 5.48, "HSE06": 5.2}}, "the size of ⁶⁷Zn's C_Q at the nearest metal to an H on metal at charge 0, in MHz": {"values": 4, "mean": {"r²SCAN": 18.1, "LAK": 18.5, "HSE06": 18.9}, "standard_deviation": {"r²SCAN": 3.5, "LAK": 3.4, "HSE06": 3.5}, "least": {"r²SCAN": 14.9, "LAK": 15.4, "HSE06": 15.6}, "most": {"r²SCAN": 21.9, "LAK": 22.2, "HSE06": 22.9}}}